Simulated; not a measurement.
{"property": "XPS core-level shifts at a defect", "host": "bixbyite Y₂O₃", "formula": "Y2O3", "space_group": "Ia-3", "defect": "an interstitial H next to an interstitial H", "symbol": "H_i–H_i(0)", "charge": 0, "series": ["Core-level shifts of the host's atoms around an interstitial guest next to an interstitial H in bixbyite Y₂O₃"], "method": "Every value is calculated by DFT, and not measured, in the plane-wave PAW program VASP 6.6.1. The cell has 160 sites, on a lattice from r²SCAN in our DFT code, with one mean-value k-point, a cutoff of 410 eV and the PAW files H, O and Y_sv. The start is the lowest state of this charge in an earlier search of many sites, shapes and spins, in r²SCAN and HSE06. Its relaxation is in the meta-GGA r²SCAN, as a closed shell. That state's bonds, charges and core levels are used to choose at most three atoms, within 5.5 Å of the defect. On that structure, r²SCAN, the screened hybrid HSE06 and the GGA PBEsol give each one's binding energy as the difference of two total energies (ΔSCF), without and with a whole core hole. Its electron leaves the cell, the valence electrons relax, and the atoms and the other core electrons are held. The hole has no spin, and there is no spin–orbit coupling. Such an energy holds a constant of the PAW file, so only its shift is given, from a reference in the same supercell. Our own code aligns each cell with the perfect one by its far atoms' core levels, and takes out the potential of a charged defect's images, as Kumagai and Oba's point charges (Phys. Rev. B 89, 195205) in the crystal's calculated static permittivity. Bader charges are from critic2, with the smooth valence density summed in the whole density's basins, so they can differ from all-electron ones. The warm-ups start from neutral atoms' density, which in a charged cell draws a harmless warning from VASP's mixer (BRMIX).", "definitions": "A positive shift is to a higher binding energy. It's that between two peaks of one sample, with one Fermi level, in the limit of few defects. A defect that moves the Fermi level also moves all the peaks together, which isn't counted. A charged defect's own potential is counted, with no screening by free carriers or by a nearby defect of the other sign. The initial-state part is from the Kohn–Sham core level in the ground state, and the screening part is the rest, which is negative where the electrons screen the hole better than at the reference. The final state is the one that an SCF with a closed shell reached, and there are no satellites, widths or intensities. Few atoms lie beside a dilute defect, so a shift doesn't show that its peak could be seen. A small v is a vacancy.", "lab_check": "This method missed its lab check, whose mark was a mean miss of 25%. On 36 shifts of a host's atom with one or two known bonds changed, r²SCAN's mean miss was 0.63 eV, or 56% of the measured shifts' mean size (59% in HSE06 and 52% in PBEsol). Of the 34 that were measured at 0.3 eV or more, it gave 33 the right sign and 1 almost no shift, but it gave the smaller shift of Si–H in silicon the wrong sign. All are lines of O, C, Si, Ge or As, so no metal's line was checked, and none was measured at a lone defect in a bulk crystal. They are of the same bond at a surface, at an interface or in a film, where its strain, screening and charge differ. Our shift was too large in 13 of the 14 where our defect was charged (mostly O–H), and too small in 15 of the 22 where it was neutral. On 6 shifts between two forms of a guest, mostly in heavily doped or implanted samples, r²SCAN's mean miss was 2.55 eV (89%), with every sign right. Most of that miss is from two shifts in SiO₂ between forms of opposite charge, which it made about 2.5 times too large.", "known_error": "In our tests in r²SCAN, a cell about twice as large moved 35 shifts at 16 charged defects by a mean 0.02 eV (1.5% of their mean size) and at most 0.08, and 12 shifts at 6 neutral ones by a mean 0.04 eV (6%) and at most 0.15, at a deep defect in silicon. A cutoff of 600 eV with harder PAW files for the light elements moved 20 shifts by a mean 0.01 eV (0.7%). Like atoms' core levels in the perfect cells differ by up to 0.04 eV, and mostly by under 0.01, so a shift of under 0.1 eV means little. Searching 61 defects again, with three times the random moves, found a lower state at 7 of their 183 stable charges (4%).", "notes": ["H has no core level."], "lines": [{"line": "O 1s", "atom": "O3", "which": "an O that is bonded to H, and is on or near a site of its own, 1.0 Å from the nearest part of the defect", "neighbours_in_r²SCAN": "1 H at 0.99 Å, 4 Y at 2.36 to 2.64 Å and 1 O at 2.79 Å", "Bader_charge_in_r²SCAN_e": -1.45, "against": "the line of O in the perfect crystal", "shift_eV": {"r²SCAN": 2.48, "HSE06": 2.52, "PBEsol": 2.24}, "agreement_between_methods": "The three methods agree on the sign. They span 0.28 eV, or 12% of their mean size.", "parts_in_r²SCAN_eV": {"initial_state": 1.75, "screening": 0.73}, "alignment_and_images_included_in_r²SCAN_eV": 0.02, "reference_sites_in_r²SCAN": [{"neighbours": "4 Y at 2.25 to 2.33 Å", "Bader_charge_e": -1.47}]}, {"line": "Y 3d", "atom": "Y9", "which": "the Y whose bonds the defect changes most, or one of several such, which is on or near a site of its own, 2.4 Å from the nearest part of the defect", "neighbours_in_r²SCAN": "6 O at 2.23 to 2.36 Å and 1 H at 2.36 Å", "Bader_charge_in_r²SCAN_e": 2.18, "against": "the line of Y on the same kind of site in the perfect crystal", "shift_eV": {"r²SCAN": 0.12, "HSE06": 0.14, "PBEsol": 0.09}, "shift_from_the_mean_line_of_all_its_sites_eV": {"r²SCAN": 0.1, "HSE06": 0.11, "PBEsol": 0.07}, "agreement_between_methods": "The three methods don't settle the sign, as at least one is within 0.1 eV of zero. They span 0.05 eV, or 43% of their mean size.", "parts_in_r²SCAN_eV": {"initial_state": 0.13, "screening": -0.01}, "alignment_and_images_included_in_r²SCAN_eV": 0.02, "reference_sites_in_r²SCAN": [{"share": 0.25, "neighbours": "6 O at 2.28 Å", "Bader_charge_e": 2.21, "shift_from_the_mean_eV": 0.08}, {"is_this_atom's": true, "share": 0.75, "neighbours": "6 O at 2.25 to 2.33 Å", "Bader_charge_e": 2.2, "shift_from_the_mean_eV": -0.03}]}, {"line": "Y 3d", "atom": "Y17", "which": "of the Y at and around the defect, the one with the largest initial-state shift, which is on or near a site of its own, 3.6 Å from the nearest part of the defect", "neighbours_in_r²SCAN": "6 O at 2.18 to 2.64 Å", "Bader_charge_in_r²SCAN_e": 2.2, "against": "the line of Y on the same kind of site in the perfect crystal", "shift_eV": {"r²SCAN": 0.37, "HSE06": 0.4, "PBEsol": 0.35}, "shift_from_the_mean_line_of_all_its_sites_eV": {"r²SCAN": 0.34, "HSE06": 0.37, "PBEsol": 0.32}, "agreement_between_methods": "The three methods agree on the sign. They span 0.05 eV, or 13% of their mean size.", "parts_in_r²SCAN_eV": {"initial_state": 0.37, "screening": 0.0}, "alignment_and_images_included_in_r²SCAN_eV": 0.02, "reference_sites_in_r²SCAN": [{"share": 0.25, "neighbours": "6 O at 2.28 Å", "Bader_charge_e": 2.21, "shift_from_the_mean_eV": 0.08}, {"is_this_atom's": true, "share": 0.75, "neighbours": "6 O at 2.25 to 2.33 Å", "Bader_charge_e": 2.2, "shift_from_the_mean_eV": -0.03}]}], "structure_in_r²SCAN": {"shape": "One H lies between the sites, with 1 O at 0.99 Å. One H lies between the sites, with 4 Y at 2.20 to 2.35 Å and 6 O at 2.52 to 2.60 Å. Those two atoms are 4.47 Å apart.", "largest_force_eV_per_Å": 0.02, "triplet_above_the_closed_shell_at_this_structure_and_k_point_eV": 4.63, "nearest_and_most_shifted_atoms": {"columns": "atom, x, y and z (Å from the defect's middle), Bader charge (e), and initial-state shift (eV; O 1s and Y 3d) from its own site in the perfect crystal, or for one of the defect's own atoms from its reference", "rows": ["H1 1.764 0.731 1.160 +0.62 –", "H2 -1.764 -0.731 -1.160 -0.67 –", "O3 1.194 1.428 1.562 -1.45 +1.75", "O4 3.092 -0.614 1.697 -1.47 +0.26", "Y5 -0.725 0.713 0.127 +2.18 -0.01", "Y6 -3.128 0.392 -2.641 +2.19 -0.07", "Y7 -0.272 -2.096 -2.277 +2.20 -0.01", "Y8 -3.110 -2.090 0.208 +2.20 -0.03", "Y9 2.154 0.424 3.467 +2.18 +0.13", "O10 -1.809 -1.191 -3.639 -1.45 -0.21", "O11 -2.247 1.770 -1.112 -1.45 -0.13", "O12 0.741 -0.769 -0.676 -1.45 -0.10", "O13 -4.348 -0.671 -1.085 -1.45 -0.15", "O14 -1.809 -3.324 -1.208 -1.45 -0.14", "O15 -1.696 -0.795 1.442 -1.45 -0.10", "Y16 2.102 3.207 0.216 +2.21 +0.22", "Y17 -0.246 3.132 2.980 +2.20 +0.37", "O18 0.611 1.736 4.521 -1.47 +0.21", "O19 0.596 4.446 1.356 -1.47 +0.19", "O20 3.613 -0.815 4.611 -1.46 +0.18"]}, "primitive_cell_Å": ["5.3045 5.3045 5.3045", "5.3045 -5.3045 -5.3045", "-5.3045 5.3045 -5.3045"], "supercell_matrix": [[-1, 1, 0], [0, -1, 1], [1, 2, 1]], "nearest_image_Å": 15}, "run_times": ["r²SCAN relaxation in VASP, with core levels and a triplet's single point (162 atoms): 1,912 s on 16 vCPUs (AMD EPYC).", "r²SCAN relaxation of the perfect cell in VASP, with core levels and Bader charges (160 atoms): 566 s on 16 vCPUs (AMD EPYC).", "r²SCAN single point in VASP, and its Bader charges in critic2, 2 runs (160 to 162 atoms): 779 to 808 s each on 16 vCPUs (AMD EPYC).", "r²SCAN single points without a core hole and with each, in VASP, from a semilocal warm-up, 3 runs (160 to 162 atoms): 897 to 3,636 s each on 16 vCPUs (AMD EPYC).", "HSE06 single point without a core hole, in VASP, from a semilocal warm-up, 2 runs (160 to 162 atoms): 2,552 to 3,844 s each on 16 vCPUs (AMD EPYC).", "HSE06 single point with a core hole, in VASP, from a semilocal warm-up, 6 runs (160 to 162 atoms): 2,585 to 4,084 s each on 16 vCPUs (AMD EPYC, Intel Xeon).", "PBEsol single points without a core hole and with each, in VASP, from a semilocal warm-up, 3 runs (160 to 162 atoms): 494 to 2,650 s each on 16 vCPUs (AMD EPYC).", "PBEsol single point without a core hole, in VASP, from a semilocal warm-up (160 atoms): 256 s on 16 vCPUs (AMD EPYC)."]}